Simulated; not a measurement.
{"formula": "K3SbS4", "space_group": "I-43m", "property": "orbital make-up of the electronic states", "method": {"name": "r²SCAN+rVV10, with Löwdin's projections of the states", "program": "our DFT code", "known_error": "In our tests on 61 crystals, our DFT code and VASP agreed within 0.05 eV on a centre and 1 point on a share nine times in ten, but another choice of orbitals often changes a share by 10 to 60% of itself, and typically moves a centre by 0.1 eV, or by 0.3 for an early metal's d and 0.7 for a metal's p."}, "notes": ["Our DFT code projects the states on free atoms' orbitals, made orthogonal by Löwdin's method, and our own script averages over energy, so counts and shares are approximate.", "A shell's centre is the mean energy of the middle 80% of its filled states, over all its element's atoms, and its marks are the means around their 10% and 90% points. Its count includes its share of the bonds, so a formally empty shell has one too.", "Energies are from the valence-band top, and states are counted down to −17 eV. A shell may have gaps between its marks, so its centre is a mean and needn't be a level. Weight in a distant band can pull a mark far out, and the centre too.", "The shares of the highest filled and the lowest empty state are means over any states that are degenerate with them. Those within 0.3 eV can differ, since a flatter band nearby can outweigh that state.", "The rest of the states lies in shells that aren't named, such as most elements' outer s, or in no orbital, as between the atoms. Most metals' empty p shells aren't projected on, so their neighbours' counts and shares take in part of that weight.", "These states are calculated without spin–orbit coupling, which would split Sb 5p.", "The remaining notes are on the crystal's structure and ground state.", "A real form can lie above another if it is made at high pressure or temperature. DFT can also misrank two forms, as r²SCAN puts rutile above anatase, and hcp Co above bcc.", "The gap in r²SCAN+rVV10 is typically 20 to 30% too narrow, by our tests."], "structure": {"cell": {"a": 7.654}, "sites": [["K", "6b", 0, 0.5, 0.5], ["Sb", "2a", 0, 0, 0], ["S", "8c", 0.1779, 0.1779, 0.1779]], "relaxed_in": "r²SCAN+rVV10", "starting_structure": "a calculated one from the Materials Project"}, "values": {"filled_shells": {"K 3p": {"electrons_per_atom": 6.0, "centre_eV": -12.6, "lower_mark_eV": -12.8, "upper_mark_eV": -12.2}, "Sb 5s": {"electrons_per_atom": 1.3, "centre_eV": -9.95, "lower_mark_eV": -13.5, "upper_mark_eV": -7.0}, "Sb 5p": {"electrons_per_atom": 2.5, "centre_eV": null, "lower_mark_eV": null, "upper_mark_eV": -2.9}, "S 3p": {"electrons_per_atom": 4.9, "centre_eV": -1.18, "lower_mark_eV": -3.7, "upper_mark_eV": -0.3}}, "shares_within_0.3_eV_of_the_valence_band_top_percent": {"S 3p": 98, "the rest": 2}, "shares_within_0.3_eV_of_the_conduction_band_bottom_percent": {"S 3p": 61, "Sb 5s": 27, "Sb 5p": 1, "the rest": 11}, "shares_of_the_highest_filled_state_percent": {"S 3p": 99, "the rest": 1}, "shares_of_the_lowest_empty_state_percent": {"S 3p": 45, "Sb 5s": 17, "the rest": 38}}, "ground_state": {"method": "r²SCAN+rVV10", "program": "our DFT code", "energy_above_hull_meV_per_atom": 6, "magnetic_order": "none"}, "notes_on_the_results": {"notes": ["Part of Sb 5p lies far down, among the s bands, which pull its lower mark down to −11.5 eV, and can pull its centre too, which comes out at −5.27 eV, so neither is given as a value.", "The highest energy at which K 3p holds most of the states is −12.11 eV, and the next band begins 0.70 eV above that.", "The remaining notes are on the crystal's structure and ground state.", "The crystal lies 6 meV per atom above another structure of this formula, a measured one (COD 8103946) in space group Cmc2_1."]}, "run_times": {"this_property": ["Our DFT code, r²SCAN+rVV10 single point with density of states (8 atoms, 5×5×5 k-mesh, 10×10×10 k-mesh for the density of states): 14 s on 16 vCPUs (AMD EPYC)."]}}